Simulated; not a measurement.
{"formula": "Bi2O3", "space_group": "P6_3mc", "property": "orbital make-up of the electronic states", "method": {"name": "r²SCAN, with Löwdin's projections of the states", "program": "our DFT code", "known_error": "In our tests on 61 crystals, our DFT code and VASP agreed within 0.05 eV on a centre and 1 point on a share nine times in ten, but another choice of orbitals often changes a share by 10 to 60% of itself, and typically moves a centre by 0.1 eV, or by 0.3 for an early metal's d and 0.7 for a metal's p."}, "notes": ["Our DFT code projects the states on free atoms' orbitals, made orthogonal by Löwdin's method, and our own script averages over energy, so counts and shares are approximate.", "A shell's centre is the mean energy of the middle 80% of its filled states, over all its element's atoms, and its marks are the means around their 10% and 90% points. Its count includes its share of the bonds, so a formally empty shell has one too.", "What a shell has below the lowest energy that is counted, as in the 2s bands of N, O and F, is left out, so its count can be short.", "Energies are from the valence-band top, and states are counted down to −12 eV, or −17 for Bi 6s. A shell may have gaps between its marks, so its centre is a mean and needn't be a level. Weight in a distant band can pull a mark far out, and the centre too.", "The shares of the highest filled and the lowest empty state are means over any states that are degenerate with them. Those within 0.3 eV can differ, since a flatter band nearby can outweigh that state.", "The rest of the states lies in shells that aren't named, such as most elements' outer s, or in no orbital, as between the atoms.", "These states are calculated without spin–orbit coupling, which would split Bi 6p.", "The remaining notes are on the crystal's structure and ground state.", "A real form can lie above another if it is made at high pressure or temperature. DFT can also misrank two forms, as r²SCAN puts rutile above anatase, and hcp Co above bcc.", "The gap in r²SCAN is typically 20 to 30% too narrow, by our tests.", "With spin–orbit coupling a gap in r²SCAN is usually too narrow, so it needn't be nearer the real one than the gap without."], "values": {"filled_shells": {"Bi 6s": {"electrons_per_atom": 1.7, "centre_eV": -8.46, "lower_mark_eV": -10.4, "upper_mark_eV": -1.1}, "Bi 6p": {"electrons_per_atom": 1.4, "centre_eV": -3.69, "lower_mark_eV": -5.4, "upper_mark_eV": -1.4}, "O 2p": {"electrons_per_atom": 5.0, "centre_eV": -2.51, "lower_mark_eV": -5.7, "upper_mark_eV": -0.8}}, "shares_within_0.3_eV_of_the_valence_band_top_percent": {"O 2p": 74, "Bi 6s": 18, "Bi 6p": 5, "the rest": 3}, "shares_within_0.3_eV_of_the_conduction_band_bottom_percent": {"Bi 6p": 55, "O 2p": 20, "Bi 6s": 8, "the rest": 17}, "shares_of_the_highest_filled_state_percent": {"O 2p": 74, "Bi 6s": 19, "Bi 6p": 4, "the rest": 2}, "shares_of_the_lowest_empty_state_percent": {"Bi 6p": 54, "O 2p": 16, "Bi 6s": 13, "the rest": 17}}, "structure": {"cell": {"a": 7.692, "c": 5.952}, "sites": [["Bi", "2b", "1/3", "2/3", 0], ["Bi", "6c", 0.1748, 0.8252, 0.504], ["O", "6c", 0.1267, 0.8733, 0.1125], ["O", "6c", 0.4608, 0.5392, 0.7832]], "relaxed_in": "r²SCAN", "starting_structure": "a calculated one from the Materials Project"}, "ground_state": {"method": "r²SCAN", "program": "our DFT code", "energy_above_hull_meV_per_atom": 52, "magnetic_order": "none"}, "notes_on_the_results": {"notes": ["The remaining notes are on the crystal's structure and ground state.", "The crystal lies 52 meV per atom above another structure of this formula, a measured one (COD 1526458) in space group P2_1/c."]}, "run_times": {"this_property": ["Our DFT code, r²SCAN single point with density of states (20 atoms, 80 k-points, 810-point k-mesh for the density of states): 26 s on 16 vCPUs (AMD EPYC)."]}}